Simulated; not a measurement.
{"title": "Diffusion of Pd through Mo₃Al, by Mo vacancies", "series": ["Guests in Mo₃Al, on the Mo site", "Pd in intermetallic compounds, on a host atom's site"], "method": "Plane-wave PAW DFT in our DFT code, in a neutral periodic cell of the ideal crystal, of fixed size, at 0 K, with no zero-point energy or spin–orbit coupling. The learned potential PET-MAD-S 1.6 proposed starting structures, and gives none of the values. r²SCAN relaxed them with quicker settings: a 2×2×2 k-mesh, a smearing of 0.2 eV, coarser grids, larger cores for a host's late metals, and plane waves that fade out around 390 eV. r²SCAN's energies are single points at those structures, on a 5×5×5 mesh (interpolated from a coarser one) with that cutoff at 450 eV and a search for lower electronic and magnetic states, and are extrapolated from a smearing of 0.1 eV to none. PBEsol, RPBE and optB86b-vdW gave single points on the coarse mesh, with spin only where r²SCAN has moments and with those structures stretched to each one's own lattice, and take r²SCAN's correction for the mesh.", "search": "The potential found 10 forms and tried 51 paths between them. r²SCAN then made 12 relaxations, screened the saddles that could matter by single points, and made 5 climbing-image elastic bands, from bent starts. No saddle's vibrations were calculated. The search allows one vacancy, within 4.7 Å of the guest, and at most one host atom on a wrong site, so it leaves out clusters of vacancies. This is diffusion through the perfect lattice, while in a real film grain boundaries are often much faster.", "definitions": "The migration barrier is the highest saddle of the lowest path found on which the guest can travel without end, over the defect's lowest form. The pair has to travel as a whole, so the vacancy must also get round the guest, or leave it and come back. A binding energy is positive where the two attract. The activation energies are the highest saddle over the lone guest on its site, with and without the cost of making the vacancy, and hold at low temperature while few guests are paired. But where a vacancy costs less than the binding energy, most guests on these sites are paired in equilibrium, so the one with equilibrium vacancies counts from the pair, and equals the migration barrier. Clusters aren't allowed for. A guest that prefers another sort of site has to pay that difference too. A removed host atom goes to a reservoir at either of two limits. Each is where the host meets that pure element (body-centred cubic Mo; face-centred cubic Al) or, if that comes first, where the other element's vacancies cost nothing. Each method has its own limits, which are named as in r²SCAN. These are outer bounds, which ignore antisites, the host's other compounds and any that the guest would form. A relaxation volume is by how much the defect would swell a free crystal, and directions are on the conventional cell's three axes.", "known_errors": "Against measurements, the main method's activation energies with equilibrium vacancies, taken at a pure element's chemical potential or midway between the two and not at these records' narrower limits, were 51% off on average (2.25 eV, and at worst 101% too high, for Mo in MoSi₂) for 10 cases in TiC, ZrC, NbC, NiAl, MoSi₂, TiSi₂, CoSi₂ and TiN, and 9 were too high. That misses our mark for the values. The other functionals erred alike. The cell's size and the search's limits explain a part. The rest, which wasn't tested, is probably that real samples are off stoichiometry, and diffuse by clusters of defects or along boundaries. So diffusion in a real film may be many decades faster. The barrier wasn't checked apart from the other terms. In tests, a final mesh 1.6 times as dense moved 9 barriers by 0.01 eV on average (0.4% of their size, and 0.03 eV at most), and 21 vacancies' formation energies by 0.03 eV on average (1.4% of their size, and 0.13 eV at most). Cells of twice the size moved 14 barriers by 0.09 eV on average (3.0% of their size, and 0.39 eV at most), and 12 vacancies' formation energies by 0.07 eV on average (2.3% of their size, and 0.29 eV at most). VASP in our DFT code's place moved 7 barriers by 0.01 eV on average (0.3% of their size, and 0.02 eV at most), and 4 vacancies' formation energies by 0.01 eV on average (0.3% of their size, and 0.02 eV at most). The search can miss a lower path or form. Of 53 routes that a test searched again, twice as hard and with other potentials, 4 ended with a saddle or a resting form over 0.1 eV lower, and 2 with one that much higher, by up to 23% of the barrier. Binding energies are less sure in proportion. The denser mesh moved 7 of them by 0.03 eV on average (9% of their size, and 0.06 eV at most), and the larger cells moved 10 by 0.04 eV (10%, and 0.14 eV at most).", "doubts": ["Some of these results are doubtful; see the notes after them."], "host": {"name": "Mo₃Al", "structure": "Cr₃Si type (A15)", "space_group": "Pm-3n (223)", "r²SCAN lattice constants, Å": [4.947, 4.947, 4.947], "r²SCAN bulk modulus, GPa": 235, "supercell": "128 sites, at least 13.99 Å from their images", "formation energy, eV per atom": {"r²SCAN": -0.26, "PBEsol": -0.24, "RPBE": -0.23, "optB86b-vdW": -0.23}, "r²SCAN mean Bader charges, e": {"Mo": -0.39, "Al": 1.18}, "r²SCAN chemical potentials, in eV from the pure elements'": {"Mo-rich": {"Mo": 0.0, "Al": -1.03}, "Al-rich": {"Mo": -0.34, "Al": 0.0}}}, "values": {"migration barrier, eV": {"r²SCAN": 3.46, "PBEsol": 3.43, "RPBE": 3.22, "optB86b-vdW": 3.3}, "vacancy's formation energy, eV": {"against pure Mo": {"r²SCAN": 3.36, "PBEsol": 3.35, "RPBE": 3.05, "optB86b-vdW": 3.2}, "Mo-rich": {"r²SCAN": 3.36, "PBEsol": 3.35, "RPBE": 3.05, "optB86b-vdW": 3.2}, "Al-rich": {"r²SCAN": 3.02, "PBEsol": 3.03, "RPBE": 2.74, "optB86b-vdW": 2.9}}, "activation energy with equilibrium vacancies, eV": {"Mo-rich": {"r²SCAN": 5.81, "PBEsol": 5.77, "RPBE": 5.3, "optB86b-vdW": 5.51}, "Al-rich": {"r²SCAN": 5.47, "PBEsol": 5.45, "RPBE": 5.0, "optB86b-vdW": 5.21}}, "binding energy of the lowest pair, eV": {"r²SCAN": 1.0, "PBEsol": 1.0, "RPBE": 0.97, "optB86b-vdW": 0.99}, "activation energy at a fixed concentration of vacancies, eV": {"r²SCAN": 2.45, "PBEsol": 2.42, "RPBE": 2.25, "optB86b-vdW": 2.31}, "r²SCAN binding energy of a pair 4.63 Å apart, partly with the quicker settings, eV": 0.04, "the path's highest hop that moves the guest": {"in which": "the guest moves 3.11 Å", "its top over the lowest pair, eV": {"r²SCAN": 2.53, "PBEsol": 2.57, "RPBE": 2.33, "optB86b-vdW": 2.44}}, "directions": "That barrier is for travel along [0 1 0] or any equivalent. A vacancy that goes further than 4.7 Å from the guest wasn't tried, and might open more directions at that barrier.", "migration barrier in all three dimensions (an upper bound), eV": {"r²SCAN": 3.85, "PBEsol": 3.85, "RPBE": 3.62, "optB86b-vdW": 3.71}, "agreement": "r²SCAN, PBEsol, RPBE and optB86b-vdW put the migration barrier from 3.22 to 3.46 eV, a spread of 7% of r²SCAN's value."}, "rates": {"about": "Each is log₁₀ of a rate in s⁻¹, as ν exp(−E/kT) with that functional's energy. ν is 4.2 THz, the frequency in a sine-shaped well of the limiting hop's r²SCAN height, length and mass. That leaves out the entropy and the number of equivalent hops, which can add two or more decades, and an error of 0.1 eV is 0.75 decades at 400 °C.", "one pair's passages over the highest saddle": {"100 °C": {"r²SCAN": -34.0, "PBEsol": -33.7, "RPBE": -30.8, "optB86b-vdW": -32.0}, "400 °C": {"r²SCAN": -13.2, "PBEsol": -13.1, "RPBE": -11.5, "optB86b-vdW": -12.1}, "800 °C": {"r²SCAN": -3.6, "PBEsol": -3.5, "RPBE": -2.5, "optB86b-vdW": -2.9}}}, "the lowest form, in r²SCAN": {"form": "The guest is on a site of Mo, 0.19 Å from its centre. Empty site: Mo (2.3 Å from the guest).", "guest's nearest atoms' distances, Å": {"Al": [2.61, 2.61, 2.82, 2.83], "Mo": [2.66, 3.01, 3.01, 3.01, 3.01, 3.11, 3.11, 3.12, 3.12]}, "guest's Bader charge, e": -1.16, "guest's Bader volume, Å³": 21.2, "guest's moment, μB": 0.0, "relaxation volume, Å³": -4.6, "atoms around the guest (x y z from it, Å)": "Al -1.09 0.00 -2.37; Al -1.09 0.00 2.37; Mo 2.66 0.00 0.01; Al 1.41 -2.45 0.00; Al 1.41 2.45 0.00; Mo -1.04 2.54 -1.23; Mo -1.04 -2.54 1.23; Mo -1.04 2.54 1.24; Mo -1.04 -2.54 -1.23; Mo 1.42 -1.23 -2.48; Mo 1.42 1.23 -2.48; Mo 1.43 -1.23 2.48; Mo 1.43 1.24 2.48"}, "the highest saddle, in r²SCAN": {"on a hop in which": "an atom of Mo moves 3.14 Å", "that atom's nearest atoms' distances, Å": {"Mo": [2.41, 2.54, 3.07], "Al": [2.46, 2.53], "Pd": [2.57]}, "guest's nearest atoms' distances, Å": {"Mo": [2.57, 2.6, 2.85, 2.86, 2.97, 3.03, 3.14, 3.19, 3.31], "Al": [2.59, 2.62, 2.87, 2.96]}, "guest's Bader charge, e": -1.28, "guest's Bader volume, Å³": 20.0, "guest's moment, μB": 0.0, "relaxation volume, Å³": -0.5, "atoms around the guest (x y z from it, Å)": "Mo -1.98 -1.48 0.70; Al 1.33 2.22 0.03; Mo 2.58 -0.28 0.03; Al -1.20 -0.27 -2.32; Mo -1.15 2.30 -1.22; Mo -1.16 2.29 1.27; Al -1.10 -0.13 2.64; Al 1.20 -2.70 0.06; Mo 1.31 0.98 -2.47; Mo 1.35 1.00 2.52; Mo 1.30 -1.50 -2.43; Mo 1.30 -1.48 2.51; Mo -1.26 -2.83 -1.17"}, "path": {"about": "Energies here are r²SCAN's with the quicker settings, over form A, which is the lowest with the final ones. These hops can be repeated without end, and each round advances the guest by 2.47 Å along [0 1 0] on average.", "forms": {"A": {"energy, eV": 0.0, "form": "The guest is on a site of Mo, 0.19 Å from its centre. Empty site: Mo (2.3 Å from the guest)."}, "B": {"energy, eV": 0.47, "form": "The guest is on a site of Mo, 0.05 Å from its centre. Empty site: Mo (3.1 Å from the guest)."}}, "hops": [{"from": "A", "to": "B", "in which": "an atom of Mo moves 3.14 Å", "top, eV": 3.43}, {"from": "B", "to": "B", "in which": "the guest moves 3.11 Å", "top, eV": 2.56}, {"from": "B", "to": "A", "in which": "an atom of Mo moves 3.14 Å", "top, eV": 3.43}]}, "notes_on_the_results": {"doubts": ["A host atom's hop limits the path, and atoms can take wrong sites well under its top. Cycles with two host atoms on wrong sites weren't tried, so the barrier is an upper bound."]}, "run_times": ["r²SCAN relaxation of the perfect supercell, in our DFT code (128 atoms): 73 s on 16 vCPUs (AMD EPYC).", "r²SCAN single points at the full cutoff, on the fine mesh with a search for lower electronic states, and on the coarse mesh, in our DFT code, 7 runs (127 to 128 atoms): 38 to 51 s each on one H100.", "single points in PBEsol, RPBE, optB86b-vdW, in our DFT code, 4 runs (127 to 128 atoms): 11 to 33 s each on one H100.", "relaxations of a reference crystal or molecule in each functional, in our DFT code, 8 runs (1 to 8 atoms): 5 to 21 s each on 8 vCPUs (AMD EPYC, Intel Xeon).", "a search for forms and paths with the learned potential PET-MAD-S 1.6, which only proposes structures (127 atoms): 580 s on 8 vCPUs (Intel Xeon).", "a stretch of the search for the lowest path, which is many r²SCAN relaxations and elastic bands, in our DFT code (127 atoms): 159 s on one H100.", "a search for single sites' forms with the learned potential PET-MAD-S 1.6, which only proposes structures, 2 runs (127 to 128 atoms): 84 to 300 s each on 4 vCPUs (AMD EPYC).", "r²SCAN relaxations of one site, in our DFT code, 2 runs (127 to 128 atoms): 164 to 239 s each on 8 vCPUs (AMD EPYC, AMD EPYC 9755)."]}